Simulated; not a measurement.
{"formula": "Sc2S3", "space_group": "R-3", "property": "electronic permittivity and Born charges", "method": {"name": "HSE06 perturbation theory, with the ions held, on the structure from r²SCAN", "program": "dft", "known_error": "In our tests of HSE06 on 19 crystals without moments, the electronic permittivity was typically 2% from the measured one, and at worst 35% too low."}, "notes": ["The indices and the reflectance, at normal incidence, hold well below the gap and above the vibrations, and the polarisability is by Clausius and Mossotti's relation. A single permittivity is a mean over directions, and the single index and the reflectance follow from the mean electronic permittivity. The principal indices are listed lowest first, and the birefringence is their spread.", "Tensors have x along a and y in the plane of a and b, and a Born tensor is that of the atom at its site's listed position, with a row for each direction of the field. An element's sites are numbered in the structure's order.", "The structure's stability wasn't tested in HSE06.", "The remaining notes are on the crystal's structure and ground state.", "The gap in r²SCAN is typically 20 to 30% too narrow, by our tests."], "caution": "Some of these results are doubtful; see the notes after them.", "structure": {"cell": {"a": 6.425, "c": 18.255}, "sites": [["Sc", "3a", 0, 0, 0], ["Sc", "3b", 0, 0, 0.5], ["Sc", "6c", 0, 0, 0.1816], ["S", "18f", 0.0121, 0.3202, 0.0884]], "relaxed_in": "r²SCAN", "starting_structure": "a calculated one from the Alexandria database"}, "values": {"electronic_permittivity": 6.28, "refractive_index": 2.51, "principal_refractive_indices": [2.431, 2.542, 2.542], "birefringence": 0.111, "reflectance_below_the_gap": 0.184, "electronic_polarisability_Å3_per_formula_unit": 16.6, "electronic_permittivity_tensor": [[6.46, 0, 0], [0, 6.46, 0], [0, 0, 5.91]], "born_charges_e": [{"site": "Sc1", "mean": 4.51, "tensor": [[3.5, -0.03, 0], [0.03, 3.5, 0], [0, 0, 6.53]]}, {"site": "Sc2", "mean": 3.87, "tensor": [[4.58, -0.52, 0], [0.52, 4.58, 0], [0, 0, 2.47]]}, {"site": "Sc3", "mean": 3.4, "tensor": [[3.96, 0.29, 0], [-0.29, 3.96, 0], [0, 0, 2.26]]}, {"site": "S", "mean": -2.53, "tensor": [[-2.57, 0.3, 0.36], [0.31, -2.76, -0.8], [0.41, -0.81, -2.25]]}]}, "ground_state": {"method": "r²SCAN", "program": "dft", "energy_above_hull_meV_per_atom": 22, "magnetic_order": "none"}, "notes_on_the_results": {"notes": ["Those differ slightly, which adds to the error of any difference between the runs, and can by itself fail a check.", "The field's k-mesh was a little too coarse. So HSE06's response is corrected by two thirds of the change that r²SCAN shows from that mesh to a converged one, since HSE06's electronic permittivity changed by about that share in our tests. Uncorrected, the mean electronic permittivity is 6.11.", "The remaining notes are on the crystal's structure and ground state.", "The crystal lies 22 meV per atom above another structure of this formula, one from the Materials Project in space group Fddd."]}, "run_times": {"this_property": ["HSE06 single point (10 atoms, 25 k-points): 8 s on 16 vCPUs (AMD EPYC).", "HSE06 DFPT permittivity and Born charges with their ground state (10 atoms, 25 k-points): 7.7 min on 16 vCPUs (AMD EPYC).", "r²SCAN DFPT permittivity and Born charges with their ground state (10 atoms, 25 k-points): 52 s on 4 vCPUs (AMD EPYC).", "r²SCAN DFPT permittivity and Born charges with their ground state (10 atoms, 81 k-points, further k-points of its own for the field's response): 19 s on 16 vCPUs (AMD EPYC).", "Together these used 2.2 vCPU-hours."]}}